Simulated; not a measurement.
{"series": "recombinative desorption, as the site's atoms change (reaction: Cl* + H* → HCl(g); crystal: Ge; face: (001)-2×1; cover of the other sites: none; site: neighbouring atoms of two dimers in one row)", "what_changes": "the site's atoms", "about": "These values are gathered from the members' own records, and the series may have further members that aren't given here. A pair of members is compared in the methods that have both. The methods disagree on it if two put it in opposite orders, each by more than any stated margin, and it's otherwise too close to tell if one is within that margin. Signs are counted likewise. A percentage is null where the mean size is within the margin. Agreement between methods doesn't show that they're right.", "quantities": [{"quantity": "the barrier from the lowest earlier minimum on the surface to the saddle, in eV", "methods_and_checks": ["Plane-wave PAW DFT on slabs in the DFT code, with no zero-point terms. A learned potential proposed the structures, r²SCAN+rVV10 converged them, and any other method is a single point on those. This sort of step missed our check against measurements. Against 6 measured barriers to the desorption of H₂ from Si, Ge and diamond, and of HCl and HBr from Ge, with zero-point terms added and the lowest of our mechanisms for each, r²SCAN+rVV10 was off by 0.33 eV on average (15% of their mean size), and too high in 4. On the same structures the error was 0.34 eV (15%) in HSE06-D3(BJ), 0.43 eV (19%) in rev-vdW-DF2, 0.49 eV (21%) in RPBE. Of 8 differences over 0.3 eV between those cases, r²SCAN+rVV10 had the right sign in 8, and was off by 0.63 eV (39%) on average. Most of the references rest on desorption peaks with an assumed prefactor, and are uncertain by about 15%. The largest misses, on diamond, are each for one mechanism. RPBE has no dispersion term, so can put a state that dispersion binds, as it does a large adsorbed molecule, far too high. The methods' agreement is therefore also counted without it."], "members": [{"member": "at neighbouring atoms of two dimers in one row (Ge–Cl and Ge–H)", "r²SCAN+rVV10": 1.39, "HSE06-D3(BJ)": 1.38, "rev-vdW-DF2": 1.16, "RPBE": 1.2}, {"member": "at neighbouring atoms of two dimers in one row (Ge–Cl and Si–H)", "note": "The path rises with no saddle."}, {"member": "at neighbouring atoms of two dimers in one row (Ge–Cl and Sn–H)", "r²SCAN+rVV10": 1.11, "HSE06-D3(BJ)": 1.17, "rev-vdW-DF2": 0.91, "RPBE": 0.96}], "agreement": {"margin": 0.03, "all methods but RPBE": {"on_each_member's_sign": {"agree": 2, "disagree": 0}, "on_each_pair's_order": {"agree": 1, "disagree": 0}}, "all methods": {"on_each_member's_sign": {"agree": 2, "disagree": 0}, "on_each_pair's_order": {"agree": 1, "disagree": 0}}, "HSE06-D3(BJ) against r²SCAN+rVV10": {"on_each_member's_sign": {"agree": 2, "disagree": 0}, "on_each_pair's_order": {"agree": 1, "disagree": 0}, "mean_difference": 0.025, "mean_absolute_difference_as_percent_of_the_mean_size": 2.8, "mean_absolute_difference_in_changes_between_members_as_percent_of_their_mean_size": 25.0}, "rev-vdW-DF2 against r²SCAN+rVV10": {"on_each_member's_sign": {"agree": 2, "disagree": 0}, "on_each_pair's_order": {"agree": 1, "disagree": 0}, "mean_difference": -0.215, "mean_absolute_difference_as_percent_of_the_mean_size": 17.2, "mean_absolute_difference_in_changes_between_members_as_percent_of_their_mean_size": 10.7}, "RPBE against r²SCAN+rVV10": {"on_each_member's_sign": {"agree": 2, "disagree": 0}, "on_each_pair's_order": {"agree": 1, "disagree": 0}, "mean_difference": -0.17, "mean_absolute_difference_as_percent_of_the_mean_size": 13.6, "mean_absolute_difference_in_changes_between_members_as_percent_of_their_mean_size": 14.3}}}, {"quantity": "the largest rise on the whole way from the reactants to the products, any desorption included, in eV", "methods_and_checks": ["Plane-wave PAW DFT on slabs in the DFT code, with no zero-point terms. A learned potential proposed the structures, r²SCAN+rVV10 converged them, and any other method is a single point on those. This sort of step missed our check against measurements. Against 6 measured barriers to the desorption of H₂ from Si, Ge and diamond, and of HCl and HBr from Ge, with zero-point terms added and the lowest of our mechanisms for each, r²SCAN+rVV10 was off by 0.33 eV on average (15% of their mean size), and too high in 4. On the same structures the error was 0.34 eV (15%) in HSE06-D3(BJ), 0.43 eV (19%) in rev-vdW-DF2, 0.49 eV (21%) in RPBE. Of 8 differences over 0.3 eV between those cases, r²SCAN+rVV10 had the right sign in 8, and was off by 0.63 eV (39%) on average. Most of the references rest on desorption peaks with an assumed prefactor, and are uncertain by about 15%. The largest misses, on diamond, are each for one mechanism. RPBE has no dispersion term, so can put a state that dispersion binds, as it does a large adsorbed molecule, far too high. The methods' agreement is therefore also counted without it."], "members": [{"member": "at neighbouring atoms of two dimers in one row (Ge–Cl and Ge–H)", "r²SCAN+rVV10": 1.78, "HSE06-D3(BJ)": 1.71, "rev-vdW-DF2": 1.45, "RPBE": 1.2}, {"member": "at neighbouring atoms of two dimers in one row (Ge–Cl and Si–H)", "note": "No saddle was found.", "r²SCAN+rVV10": 2.14, "HSE06-D3(BJ)": 2.06, "rev-vdW-DF2": 1.83, "RPBE": 1.51}, {"member": "at neighbouring atoms of two dimers in one row (Ge–Cl and Sn–H)", "r²SCAN+rVV10": 1.37, "HSE06-D3(BJ)": 1.32, "rev-vdW-DF2": 1.06, "RPBE": 0.96}], "agreement": {"margin": 0.03, "all methods but RPBE": {"on_each_member's_sign": {"agree": 3, "disagree": 0}, "on_each_pair's_order": {"agree": 3, "disagree": 0}}, "all methods": {"on_each_member's_sign": {"agree": 3, "disagree": 0}, "on_each_pair's_order": {"agree": 3, "disagree": 0}}, "HSE06-D3(BJ) against r²SCAN+rVV10": {"on_each_member's_sign": {"agree": 3, "disagree": 0}, "on_each_pair's_order": {"agree": 3, "disagree": 0}, "mean_difference": -0.0667, "mean_absolute_difference_as_percent_of_the_mean_size": 3.8, "mean_absolute_difference_in_changes_between_members_as_percent_of_their_mean_size": 3.9}, "rev-vdW-DF2 against r²SCAN+rVV10": {"on_each_member's_sign": {"agree": 3, "disagree": 0}, "on_each_pair's_order": {"agree": 3, "disagree": 0}, "mean_difference": -0.317, "mean_absolute_difference_as_percent_of_the_mean_size": 18.0, "mean_absolute_difference_in_changes_between_members_as_percent_of_their_mean_size": 2.6}, "RPBE against r²SCAN+rVV10": {"on_each_member's_sign": {"agree": 3, "disagree": 0}, "on_each_pair's_order": {"agree": 3, "disagree": 0}, "mean_difference": -0.54, "mean_absolute_difference_as_percent_of_the_mean_size": 30.6, "mean_absolute_difference_in_changes_between_members_as_percent_of_their_mean_size": 28.6}}}, {"quantity": "the reaction energy, in eV", "methods_and_checks": ["Plane-wave PAW DFT on slabs in the DFT code, with no zero-point terms. A learned potential proposed the structures, r²SCAN+rVV10 converged them, and any other method is a single point on those. This sort of step missed our check against measurements. Against 6 measured barriers to the desorption of H₂ from Si, Ge and diamond, and of HCl and HBr from Ge, with zero-point terms added and the lowest of our mechanisms for each, r²SCAN+rVV10 was off by 0.33 eV on average (15% of their mean size), and too high in 4. On the same structures the error was 0.34 eV (15%) in HSE06-D3(BJ), 0.43 eV (19%) in rev-vdW-DF2, 0.49 eV (21%) in RPBE. Of 8 differences over 0.3 eV between those cases, r²SCAN+rVV10 had the right sign in 8, and was off by 0.63 eV (39%) on average. Most of the references rest on desorption peaks with an assumed prefactor, and are uncertain by about 15%. The largest misses, on diamond, are each for one mechanism. RPBE has no dispersion term, so can put a state that dispersion binds, as it does a large adsorbed molecule, far too high. The methods' agreement is therefore also counted without it."], "members": [{"member": "at neighbouring atoms of two dimers in one row (Ge–Cl and Ge–H)", "r²SCAN+rVV10": 1.78, "HSE06-D3(BJ)": 1.71, "rev-vdW-DF2": 1.45, "RPBE": 1.13}, {"member": "at neighbouring atoms of two dimers in one row (Ge–Cl and Si–H)", "r²SCAN+rVV10": 2.14, "HSE06-D3(BJ)": 2.06, "rev-vdW-DF2": 1.83, "RPBE": 1.51}, {"member": "at neighbouring atoms of two dimers in one row (Ge–Cl and Sn–H)", "r²SCAN+rVV10": 1.37, "HSE06-D3(BJ)": 1.32, "rev-vdW-DF2": 1.06, "RPBE": 0.72}], "agreement": {"margin": 0.03, "all methods but RPBE": {"on_each_member's_sign": {"agree": 3, "disagree": 0}, "on_each_pair's_order": {"agree": 3, "disagree": 0}}, "all methods": {"on_each_member's_sign": {"agree": 3, "disagree": 0}, "on_each_pair's_order": {"agree": 3, "disagree": 0}}, "HSE06-D3(BJ) against r²SCAN+rVV10": {"on_each_member's_sign": {"agree": 3, "disagree": 0}, "on_each_pair's_order": {"agree": 3, "disagree": 0}, "mean_difference": -0.0667, "mean_absolute_difference_as_percent_of_the_mean_size": 3.8, "mean_absolute_difference_in_changes_between_members_as_percent_of_their_mean_size": 3.9}, "rev-vdW-DF2 against r²SCAN+rVV10": {"on_each_member's_sign": {"agree": 3, "disagree": 0}, "on_each_pair's_order": {"agree": 3, "disagree": 0}, "mean_difference": -0.317, "mean_absolute_difference_as_percent_of_the_mean_size": 18.0, "mean_absolute_difference_in_changes_between_members_as_percent_of_their_mean_size": 2.6}, "RPBE against r²SCAN+rVV10": {"on_each_member's_sign": {"agree": 3, "disagree": 0}, "on_each_pair's_order": {"agree": 3, "disagree": 0}, "mean_difference": -0.643, "mean_absolute_difference_as_percent_of_the_mean_size": 36.5, "mean_absolute_difference_in_changes_between_members_as_percent_of_their_mean_size": 2.6}}}]}